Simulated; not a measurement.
{"series": "On fluorinated bixbyite In₂O₃(111), with 3.4 F per nm², one In atom takes one Br after another", "what_changes": "their number", "about": "These values are gathered from the members' own records, and the series may have further members that aren't given here. A pair of members is compared in the methods that have both. The methods disagree on it if two put it in opposite orders, each by more than any stated margin, and it's otherwise too close to tell if one is within that margin. Signs are counted likewise. A percentage is null where the mean size is within the margin. Agreement between methods doesn't show that they're right.", "quantities": [{"quantity": "the energy to take up the last ligand from its acid, in eV", "methods_and_checks": ["A model of a step in thermal atomic layer etching. Materials and reagents are varied systematically, so this pair needn't be a known or workable etch. Each value is the energy of its equation's right side less the left, so a large positive one is a very unfavourable step. What isn't in square brackets is a gas. Each gas is the one written molecule, though some would condense or form dimers, as those of Al and Ga do strongly. Plane-wave PAW DFT, with no zero-point terms. Learned potentials proposed the structures, r²SCAN+rVV10 converged them, and any other method is a single point on those. RPBE has no dispersion term, so can put a state that dispersion binds, as it does a large adsorbed molecule, far too high. This sort missed our check against the temperatures at which chlorosilanes and TiCl₄ begin to etch fluoride powders, which tests only an order. Over 17 cases, the energy of an atom's whole removal from one flat face in r²SCAN+rVV10 put 28 of 38 like pairs (74%) in the measured order, where the mark was 75% and chance gives 50%. Those cases rest on seven slabs, and no other ligand or sort of surface was tested. With two or more ligands on the atom, one search alone can miss a far lower form. "], "members": [{"member": "1", "note": "[surface] + HBr → [In with 1 Br] + HF.", "r²SCAN+rVV10": -0.57, "HSE06-D3(BJ)": -0.82, "rev-vdW-DF2": -0.54, "RPBE": -0.31, "ωB97M-V": -0.6}, {"member": "2", "note": "[In with 1 Br] + HBr → [In with 2 Br] + HF. By a learned potential, the surface with 2 Br on its In atom and 2 F fewer is metastable by about 0.7 eV.", "r²SCAN+rVV10": -0.44, "HSE06-D3(BJ)": -0.71, "rev-vdW-DF2": -0.42, "RPBE": -0.19, "ωB97M-V": -0.49}, {"member": "3", "note": "[In with 2 Br] + HBr → [In with 3 Br] + HF. By a learned potential, the surface with 3 Br on its In atom and 3 F fewer is metastable by about 0.8 eV.", "r²SCAN+rVV10": -0.39, "HSE06-D3(BJ)": -0.68, "rev-vdW-DF2": -0.38, "RPBE": -0.15, "ωB97M-V": -0.45}], "agreement": {"margin": 0.03, "all methods but RPBE": {"on_each_member's_sign": {"agree": 3, "disagree": 0}, "on_each_pair's_order": {"agree": 2, "disagree": 0, "too_close_to_tell": 1}}, "all methods": {"on_each_member's_sign": {"agree": 3, "disagree": 0}, "on_each_pair's_order": {"agree": 2, "disagree": 0, "too_close_to_tell": 1}}, "HSE06-D3(BJ) against r²SCAN+rVV10": {"on_each_member's_sign": {"agree": 3, "disagree": 0}, "on_each_pair's_order": {"agree": 2, "disagree": 0, "too_close_to_tell": 1}, "mean_difference": -0.27, "mean_absolute_difference_as_percent_of_the_mean_size": 57.9, "mean_absolute_difference_in_changes_between_members_as_percent_of_their_mean_size": 22.2}, "rev-vdW-DF2 against r²SCAN+rVV10": {"on_each_member's_sign": {"agree": 3, "disagree": 0}, "on_each_pair's_order": {"agree": 3, "disagree": 0}, "mean_difference": 0.02, "mean_absolute_difference_as_percent_of_the_mean_size": 4.3, "mean_absolute_difference_in_changes_between_members_as_percent_of_their_mean_size": 11.1}, "ωB97M-V against r²SCAN+rVV10": {"on_each_member's_sign": {"agree": 3, "disagree": 0}, "on_each_pair's_order": {"agree": 3, "disagree": 0}, "mean_difference": -0.0467, "mean_absolute_difference_as_percent_of_the_mean_size": 10.0, "mean_absolute_difference_in_changes_between_members_as_percent_of_their_mean_size": 16.7}, "RPBE against r²SCAN+rVV10": {"on_each_member's_sign": {"agree": 3, "disagree": 0}, "on_each_pair's_order": {"agree": 3, "disagree": 0}, "mean_difference": 0.25, "mean_absolute_difference_as_percent_of_the_mean_size": 53.6, "mean_absolute_difference_in_changes_between_members_as_percent_of_their_mean_size": 11.1}}}, {"quantity": "the energy for the atom to leave with its ligands, in eV", "methods_and_checks": ["A model of a step in thermal atomic layer etching. Materials and reagents are varied systematically, so this pair needn't be a known or workable etch. Each value is the energy of its equation's right side less the left, so a large positive one is a very unfavourable step. What isn't in square brackets is a gas. Each gas is the one written molecule, though some would condense or form dimers, as those of Al and Ga do strongly. Plane-wave PAW DFT, with no zero-point terms. Learned potentials proposed the structures, r²SCAN+rVV10 converged them, and any other method is a single point on those. RPBE has no dispersion term, so can put a state that dispersion binds, as it does a large adsorbed molecule, far too high. This sort missed our check against the temperatures at which chlorosilanes and TiCl₄ begin to etch fluoride powders, which tests only an order. Over 17 cases, the energy of an atom's whole removal from one flat face in r²SCAN+rVV10 put 28 of 38 like pairs (74%) in the measured order, where the mark was 75% and chance gives 50%. Those cases rest on seven slabs, and no other ligand or sort of surface was tested. With two or more ligands on the atom, one search alone can miss a far lower form. "], "members": [{"member": "1", "note": "[In with 1 Br] → [vacancy] + InF₂Br.", "r²SCAN+rVV10": 6.33, "HSE06-D3(BJ)": 6.01, "rev-vdW-DF2": 5.22, "RPBE": 3.36, "ωB97M-V": 6.38}, {"member": "2", "note": "[In with 2 Br] → [vacancy] + InFBr₂. By a learned potential, the surface with 2 Br on its In atom and 2 F fewer is metastable by about 0.7 eV.", "r²SCAN+rVV10": 5.94, "HSE06-D3(BJ)": 5.79, "rev-vdW-DF2": 4.85, "RPBE": 2.79, "ωB97M-V": 6.02}, {"member": "3", "note": "[In with 3 Br] → [vacancy] + InBr₃. By a learned potential, the surface with 3 Br on its In atom and 3 F fewer is metastable by about 0.8 eV.", "r²SCAN+rVV10": 5.54, "HSE06-D3(BJ)": 5.57, "rev-vdW-DF2": 4.48, "RPBE": 2.21, "ωB97M-V": 5.66}], "agreement": {"margin": 0.03, "all methods but RPBE": {"on_each_member's_sign": {"agree": 3, "disagree": 0}, "on_each_pair's_order": {"agree": 3, "disagree": 0}}, "all methods": {"on_each_member's_sign": {"agree": 3, "disagree": 0}, "on_each_pair's_order": {"agree": 3, "disagree": 0}}, "HSE06-D3(BJ) against r²SCAN+rVV10": {"on_each_member's_sign": {"agree": 3, "disagree": 0}, "on_each_pair's_order": {"agree": 3, "disagree": 0}, "mean_difference": -0.147, "mean_absolute_difference_as_percent_of_the_mean_size": 2.8, "mean_absolute_difference_in_changes_between_members_as_percent_of_their_mean_size": 44.3}, "rev-vdW-DF2 against r²SCAN+rVV10": {"on_each_member's_sign": {"agree": 3, "disagree": 0}, "on_each_pair's_order": {"agree": 3, "disagree": 0}, "mean_difference": -1.09, "mean_absolute_difference_as_percent_of_the_mean_size": 18.3, "mean_absolute_difference_in_changes_between_members_as_percent_of_their_mean_size": 6.3}, "ωB97M-V against r²SCAN+rVV10": {"on_each_member's_sign": {"agree": 3, "disagree": 0}, "on_each_pair's_order": {"agree": 3, "disagree": 0}, "mean_difference": 0.0833, "mean_absolute_difference_as_percent_of_the_mean_size": 1.4, "mean_absolute_difference_in_changes_between_members_as_percent_of_their_mean_size": 8.9}, "RPBE against r²SCAN+rVV10": {"on_each_member's_sign": {"agree": 3, "disagree": 0}, "on_each_pair's_order": {"agree": 3, "disagree": 0}, "mean_difference": -3.15, "mean_absolute_difference_as_percent_of_the_mean_size": 53.1, "mean_absolute_difference_in_changes_between_members_as_percent_of_their_mean_size": 45.6}}}, {"quantity": "the energy of the whole removal from this site, in eV", "methods_and_checks": ["A model of a step in thermal atomic layer etching. Materials and reagents are varied systematically, so this pair needn't be a known or workable etch. Each value is the energy of its equation's right side less the left, so a large positive one is a very unfavourable step. What isn't in square brackets is a gas. Each gas is the one written molecule, though some would condense or form dimers, as those of Al and Ga do strongly. Plane-wave PAW DFT, with no zero-point terms. Learned potentials proposed the structures, r²SCAN+rVV10 converged them, and any other method is a single point on those. RPBE has no dispersion term, so can put a state that dispersion binds, as it does a large adsorbed molecule, far too high. This sort missed our check against the temperatures at which chlorosilanes and TiCl₄ begin to etch fluoride powders, which tests only an order. Over 17 cases, the energy of an atom's whole removal from one flat face in r²SCAN+rVV10 put 28 of 38 like pairs (74%) in the measured order, where the mark was 75% and chance gives 50%. Those cases rest on seven slabs, and no other ligand or sort of surface was tested. With two or more ligands on the atom, one search alone can miss a far lower form. "], "members": [{"member": "1", "note": "[surface] + HBr → [vacancy] + InF₂Br + HF.", "r²SCAN+rVV10": 5.76, "HSE06-D3(BJ)": 5.19, "rev-vdW-DF2": 4.68, "RPBE": 3.05, "ωB97M-V": 5.77}, {"member": "2", "note": "[surface] + 2 HBr → [vacancy] + InFBr₂ + 2 HF.", "r²SCAN+rVV10": 4.93, "HSE06-D3(BJ)": 4.26, "rev-vdW-DF2": 3.89, "RPBE": 2.28, "ωB97M-V": 4.93}, {"member": "3", "note": "[surface] + 3 HBr → [vacancy] + InBr₃ + 3 HF.", "r²SCAN+rVV10": 4.15, "HSE06-D3(BJ)": 3.36, "rev-vdW-DF2": 3.14, "RPBE": 1.56, "ωB97M-V": 4.12}], "agreement": {"margin": 0.03, "all methods but RPBE": {"on_each_member's_sign": {"agree": 3, "disagree": 0}, "on_each_pair's_order": {"agree": 3, "disagree": 0}}, "all methods": {"on_each_member's_sign": {"agree": 3, "disagree": 0}, "on_each_pair's_order": {"agree": 3, "disagree": 0}}, "HSE06-D3(BJ) against r²SCAN+rVV10": {"on_each_member's_sign": {"agree": 3, "disagree": 0}, "on_each_pair's_order": {"agree": 3, "disagree": 0}, "mean_difference": -0.677, "mean_absolute_difference_as_percent_of_the_mean_size": 13.7, "mean_absolute_difference_in_changes_between_members_as_percent_of_their_mean_size": 13.7}, "rev-vdW-DF2 against r²SCAN+rVV10": {"on_each_member's_sign": {"agree": 3, "disagree": 0}, "on_each_pair's_order": {"agree": 3, "disagree": 0}, "mean_difference": -1.04, "mean_absolute_difference_as_percent_of_the_mean_size": 21.1, "mean_absolute_difference_in_changes_between_members_as_percent_of_their_mean_size": 4.3}, "ωB97M-V against r²SCAN+rVV10": {"on_each_member's_sign": {"agree": 3, "disagree": 0}, "on_each_pair's_order": {"agree": 3, "disagree": 0}, "mean_difference": -0.00667, "mean_absolute_difference_as_percent_of_the_mean_size": 0.3, "mean_absolute_difference_in_changes_between_members_as_percent_of_their_mean_size": 2.5}, "RPBE against r²SCAN+rVV10": {"on_each_member's_sign": {"agree": 3, "disagree": 0}, "on_each_pair's_order": {"agree": 3, "disagree": 0}, "mean_difference": -2.65, "mean_absolute_difference_as_percent_of_the_mean_size": 53.6, "mean_absolute_difference_in_changes_between_members_as_percent_of_their_mean_size": 7.5}}}, {"quantity": "the energy to take up the last ligand from another reagent, in eV", "methods_and_checks": ["A model of a step in thermal atomic layer etching. Materials and reagents are varied systematically, so this pair needn't be a known or workable etch. Each value is the energy of its equation's right side less the left, so a large positive one is a very unfavourable step. What isn't in square brackets is a gas. Each gas is the one written molecule, though some would condense or form dimers, as those of Al and Ga do strongly. Plane-wave PAW DFT, with no zero-point terms. Learned potentials proposed the structures, r²SCAN+rVV10 converged them, and any other method is a single point on those. RPBE has no dispersion term, so can put a state that dispersion binds, as it does a large adsorbed molecule, far too high. This sort missed our check against the temperatures at which chlorosilanes and TiCl₄ begin to etch fluoride powders, which tests only an order. Over 17 cases, the energy of an atom's whole removal from one flat face in r²SCAN+rVV10 put 28 of 38 like pairs (74%) in the measured order, where the mark was 75% and chance gives 50%. Those cases rest on seven slabs, and no other ligand or sort of surface was tested. With two or more ligands on the atom, one search alone can miss a far lower form. "], "members": [{"member": "1", "note": "[surface] + SiBr₄ → [In with 1 Br] + SiFBr₃.", "r²SCAN+rVV10": -1.12, "HSE06-D3(BJ)": -1.22, "rev-vdW-DF2": -1.02, "RPBE": -0.77, "ωB97M-V": -1.14}, {"member": "2", "note": "[In with 1 Br] + SiBr₄ → [In with 2 Br] + SiFBr₃. By a learned potential, the surface with 2 Br on its In atom and 2 F fewer is metastable by about 0.7 eV.", "r²SCAN+rVV10": -0.99, "HSE06-D3(BJ)": -1.12, "rev-vdW-DF2": -0.9, "RPBE": -0.65, "ωB97M-V": -1.02}, {"member": "3", "note": "[In with 2 Br] + SiBr₄ → [In with 3 Br] + SiFBr₃. By a learned potential, the surface with 3 Br on its In atom and 3 F fewer is metastable by about 0.8 eV.", "r²SCAN+rVV10": -0.94, "HSE06-D3(BJ)": -1.08, "rev-vdW-DF2": -0.86, "RPBE": -0.6, "ωB97M-V": -0.98}], "agreement": {"margin": 0.03, "all methods but RPBE": {"on_each_member's_sign": {"agree": 3, "disagree": 0}, "on_each_pair's_order": {"agree": 3, "disagree": 0}}, "all methods": {"on_each_member's_sign": {"agree": 3, "disagree": 0}, "on_each_pair's_order": {"agree": 3, "disagree": 0}}, "HSE06-D3(BJ) against r²SCAN+rVV10": {"on_each_member's_sign": {"agree": 3, "disagree": 0}, "on_each_pair's_order": {"agree": 3, "disagree": 0}, "mean_difference": -0.123, "mean_absolute_difference_as_percent_of_the_mean_size": 12.1, "mean_absolute_difference_in_changes_between_members_as_percent_of_their_mean_size": 22.2}, "rev-vdW-DF2 against r²SCAN+rVV10": {"on_each_member's_sign": {"agree": 3, "disagree": 0}, "on_each_pair's_order": {"agree": 3, "disagree": 0}, "mean_difference": 0.09, "mean_absolute_difference_as_percent_of_the_mean_size": 8.9, "mean_absolute_difference_in_changes_between_members_as_percent_of_their_mean_size": 11.1}, "ωB97M-V against r²SCAN+rVV10": {"on_each_member's_sign": {"agree": 3, "disagree": 0}, "on_each_pair's_order": {"agree": 3, "disagree": 0}, "mean_difference": -0.03, "mean_absolute_difference_as_percent_of_the_mean_size": 3.0, "mean_absolute_difference_in_changes_between_members_as_percent_of_their_mean_size": 11.1}, "RPBE against r²SCAN+rVV10": {"on_each_member's_sign": {"agree": 3, "disagree": 0}, "on_each_pair's_order": {"agree": 3, "disagree": 0}, "mean_difference": 0.343, "mean_absolute_difference_as_percent_of_the_mean_size": 33.8, "mean_absolute_difference_in_changes_between_members_as_percent_of_their_mean_size": 5.6}}}, {"quantity": "the energy of the whole removal from this site by that reagent, in eV", "methods_and_checks": ["A model of a step in thermal atomic layer etching. Materials and reagents are varied systematically, so this pair needn't be a known or workable etch. Each value is the energy of its equation's right side less the left, so a large positive one is a very unfavourable step. What isn't in square brackets is a gas. Each gas is the one written molecule, though some would condense or form dimers, as those of Al and Ga do strongly. Plane-wave PAW DFT, with no zero-point terms. Learned potentials proposed the structures, r²SCAN+rVV10 converged them, and any other method is a single point on those. RPBE has no dispersion term, so can put a state that dispersion binds, as it does a large adsorbed molecule, far too high. This sort missed our check against the temperatures at which chlorosilanes and TiCl₄ begin to etch fluoride powders, which tests only an order. Over 17 cases, the energy of an atom's whole removal from one flat face in r²SCAN+rVV10 put 28 of 38 like pairs (74%) in the measured order, where the mark was 75% and chance gives 50%. Those cases rest on seven slabs, and no other ligand or sort of surface was tested. With two or more ligands on the atom, one search alone can miss a far lower form. "], "members": [{"member": "1", "note": "[surface] + SiBr₄ → [vacancy] + InF₂Br + SiFBr₃.", "r²SCAN+rVV10": 5.21, "HSE06-D3(BJ)": 4.79, "rev-vdW-DF2": 4.2, "RPBE": 2.59, "ωB97M-V": 5.24}, {"member": "2", "note": "[surface] + 2 SiBr₄ → [vacancy] + InFBr₂ + 2 SiFBr₃.", "r²SCAN+rVV10": 3.83, "HSE06-D3(BJ)": 3.45, "rev-vdW-DF2": 2.93, "RPBE": 1.37, "ωB97M-V": 3.86}, {"member": "3", "note": "[surface] + 3 SiBr₄ → [vacancy] + InBr₃ + 3 SiFBr₃.", "r²SCAN+rVV10": 2.5, "HSE06-D3(BJ)": 2.15, "rev-vdW-DF2": 1.7, "RPBE": 0.19, "ωB97M-V": 2.52}], "agreement": {"margin": 0.03, "all methods but RPBE": {"on_each_member's_sign": {"agree": 3, "disagree": 0}, "on_each_pair's_order": {"agree": 3, "disagree": 0}}, "all methods": {"on_each_member's_sign": {"agree": 3, "disagree": 0}, "on_each_pair's_order": {"agree": 3, "disagree": 0}}, "HSE06-D3(BJ) against r²SCAN+rVV10": {"on_each_member's_sign": {"agree": 3, "disagree": 0}, "on_each_pair's_order": {"agree": 3, "disagree": 0}, "mean_difference": -0.383, "mean_absolute_difference_as_percent_of_the_mean_size": 10.0, "mean_absolute_difference_in_changes_between_members_as_percent_of_their_mean_size": 2.6}, "rev-vdW-DF2 against r²SCAN+rVV10": {"on_each_member's_sign": {"agree": 3, "disagree": 0}, "on_each_pair's_order": {"agree": 3, "disagree": 0}, "mean_difference": -0.903, "mean_absolute_difference_as_percent_of_the_mean_size": 23.5, "mean_absolute_difference_in_changes_between_members_as_percent_of_their_mean_size": 7.7}, "ωB97M-V against r²SCAN+rVV10": {"on_each_member's_sign": {"agree": 3, "disagree": 0}, "on_each_pair's_order": {"agree": 3, "disagree": 0}, "mean_difference": 0.0267, "mean_absolute_difference_as_percent_of_the_mean_size": 0.7, "mean_absolute_difference_in_changes_between_members_as_percent_of_their_mean_size": 0.4}, "RPBE against r²SCAN+rVV10": {"on_each_member's_sign": {"agree": 3, "disagree": 0}, "on_each_pair's_order": {"agree": 3, "disagree": 0}, "mean_difference": -2.46, "mean_absolute_difference_as_percent_of_the_mean_size": 64.0, "mean_absolute_difference_in_changes_between_members_as_percent_of_their_mean_size": 11.4}}}]}